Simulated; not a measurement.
{"formula": "WSeS", "space_group": "P-3m1", "property": "orbital make-up of the electronic states", "method": {"name": "r²SCAN+rVV10, with Löwdin's projections of the states", "program": "our DFT code", "known_error": "In our tests on 61 crystals, our DFT code and VASP agreed within 0.05 eV on a centre and 1 point on a share nine times in ten, but another choice of orbitals often changes a share by 10 to 60% of itself, and typically moves a centre by 0.1 eV, or by 0.3 for an early metal's d and 0.7 for a metal's p."}, "notes": ["Our DFT code projects the states on free atoms' orbitals, made orthogonal by Löwdin's method, and our own script averages over energy, so counts and shares are approximate.", "A shell's centre is the mean energy of the middle 80% of its filled states, over all its element's atoms, and its marks are the means around their 10% and 90% points. Its count includes its share of the bonds, so a formally empty shell has one too.", "Energies are from the valence-band top, and states are counted down to −17 eV. A shell may have gaps between its marks, so its centre is a mean and needn't be a level. Weight in a distant band can pull a mark far out, and the centre too.", "The shares of the highest filled and the lowest empty state are means over any states that are degenerate with them. Those within 0.3 eV can differ, since a flatter band nearby can outweigh that state.", "The rest of the states lies in shells that aren't named, such as most elements' outer s, or in no orbital, as between the atoms. Most metals' empty p shells aren't projected on, so their neighbours' counts and shares take in part of that weight.", "These states are calculated without spin–orbit coupling, which would split Se 4p and W 5d."], "caution": "The crystal's structure or ground state is in some doubt; see the notes after the results.", "structure": {"cell": {"a": 3.234, "c": 12.83}, "sites": [["W", "2d", "1/3", "2/3", 0.2402], ["Se", "2d", "1/3", "2/3", 0.6274], ["S", "2d", "1/3", "2/3", 0.879]], "relaxed_in": "r²SCAN+rVV10", "starting_structure": "a calculated one from the Materials Project"}, "values": {"filled_shells": {"W 5d": {"electrons_per_atom": 4.9, "centre_eV": -3.69, "lower_mark_eV": null, "upper_mark_eV": -1.2}, "Se 4p": {"electrons_per_atom": 4.2, "centre_eV": -4.08, "lower_mark_eV": -6.7, "upper_mark_eV": -2.0}, "S 3p": {"electrons_per_atom": 4.3, "centre_eV": -4.18, "lower_mark_eV": -6.5, "upper_mark_eV": -1.8}}, "shares_within_0.3_eV_of_the_valence_band_top_percent": {"W 5d": 56, "S 3p": 35, "Se 4p": 2, "the rest": 6}, "shares_within_0.3_eV_of_the_conduction_band_bottom_percent": {"W 5d": 59, "Se 4p": 21, "S 3p": 11, "the rest": 9}, "shares_of_the_highest_filled_state_percent": {"W 5d": 59, "S 3p": 31, "Se 4p": 3, "the rest": 7}, "shares_of_the_lowest_empty_state_percent": {"W 5d": 56, "Se 4p": 22, "S 3p": 13, "the rest": 9}}, "ground_state": {"method": "r²SCAN+rVV10", "program": "our DFT code", "energy_above_hull_meV_per_atom": 11, "magnetic_order": "none"}, "notes_on_the_results": {"notes": ["Part of W 5d lies far down, among the s bands, which pull its lower mark down to −9.1 eV, so that isn't given as a value.", "The remaining notes are on the crystal's structure and ground state.", "Only estimates put some other structures of this formula higher, so one may still be lower. They rest on stored DFT results in VASP's r²SCAN+rVV10, shifted by a fit to the scale of our DFT code's r²SCAN+rVV10. Only the shift depends on structures that a learned potential relaxed.", "At its size, the gap in r²SCAN+rVV10 is typically 20 to 40% too narrow, by our tests, and can be under half the real one."]}, "run_times": {"this_property": ["Our DFT code, r²SCAN+rVV10 single point with density of states (6 atoms, 300 k-points, 2,000-point k-mesh for the density of states): 8 s on 16 vCPUs (AMD EPYC)."]}}